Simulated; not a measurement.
{"formula": "KPb", "space_group": "I4_1/acd", "property": "elastic stiffness", "method": {"name": "r²SCAN, from the stresses under strains of about 1% with the atoms relaxed, at 0 K", "program": "dft", "known_error": "In our tests of r²SCAN on semiconductors and insulators without moments, the bulk modulus was typically 6% from the measured one (167 crystals), and the shear modulus 4%, mostly too high (57)."}, "notes": ["The constants are the independent ones, in Voigt's notation, with x along a and y in the plane of a and b.", "The first three moduli are a polycrystal's, as Hill's means of Reuss's and Voigt's bounds, and they give the sound speeds and the Debye temperature. The hydrostatic bulk modulus is a single crystal's, in the limit of zero pressure. The minimum conductivity is Cahill's estimate of what vibrations alone would carry in the same solid fully disordered, at high temperature, and isn't the crystal's.", "An elastically stable crystal can still have unstable vibrations.", "The values leave out spin–orbit coupling."], "caution": "The crystal's structure or ground state is in some doubt; see the notes after the results.", "structure": {"origin_choice": 2, "cell": {"a": 11.614, "c": 19.024}, "sites": [["K", "16e", 0.1315, 0, 0.25], ["K", "16f", 0.1234, 0.3734, 0.125], ["Pb", "32g", 0.063, 0.1317, 0.4332]], "relaxed_in": "r²SCAN", "starting_structure": "a measured one from the Crystallography Open Database"}, "values": {"bulk_modulus_GPa": 13.0, "shear_modulus_GPa": 8.1, "young_modulus_GPa": 20.2, "poisson_ratio": 0.24, "elastically_stable": true, "elastic_constants_GPa": {"C11": 20.7, "C12": 8.7, "C13": 8.0, "C33": 26.4, "C44": 9.0, "C66": 8.9}, "density_g_per_cm3": 5.1, "hydrostatic_bulk_modulus_GPa": 12.9, "bulk_modulus_bounds_GPa": [12.9, 13.0], "shear_modulus_bounds_GPa": [8.0, 8.3], "universal_anisotropy_index": 0.14, "bulk_over_shear_modulus": 1.59, "young_moduli_along_x_y_z_GPa": [16.1, 16.1, 22.0], "linear_compressibilities_along_x_y_z_per_TPa": [28.4, 28.4, 20.7], "longitudinal_sound_speed_km_per_s": 2.16, "transverse_sound_speed_km_per_s": 1.26, "mean_sound_speed_km_per_s": 1.4, "debye_temperature_K": 122, "minimum_lattice_thermal_conductivity_W_per_m_K": 0.22}, "ground_state": {"method": "r²SCAN", "program": "dft", "energy_above_hull_meV_per_atom": 0, "magnetic_order": "none"}, "notes_on_the_results": {"notes": ["The remaining notes are on the crystal's structure and ground state.", "Spin–orbit coupling narrows the gap in r²SCAN little, if at all. In our tests on such compounds of Pb, Bi or Po, that gap was typically 20 to 30% narrower than HSE06's, which may itself be too wide."]}, "run_times": {"this_property": ["r²SCAN relaxation in a fixed cell for the elastic constants, 5 runs (32 atoms, 75 k-points): from 22 s (1 step) to 4.7 min (4 steps) on 16 vCPUs, summing to 9.2 min."]}}